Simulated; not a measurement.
{"formula": "Cd8Te7Se", "space_group": "F-43m", "property": "point defect", "of": {"defect": "Sm on Cd's site", "site": ["Cd", "16e", 0.6201, 0.6201, 0.6201]}, "method": {"name": "HSE06 supercell at one k-point, with the atoms relaxed from where r²SCAN+rVV10 left them after a search in PBEsol, and corrected for its size, with r²SCAN+rVV10's changes of energy in a larger supercell of 128 atoms, with the 4f electrons of Sm held in the core, as many as Sm³⁺ has", "program": "VASP 6.6.1, with our DFT code for the band gap and the permittivities, and pydefect 0.10.1 for the correction", "known_error": "This sort of defect wasn't checked systematically, but donors' levels deeper than 0.1 eV were 0.3 eV from measured ones on average, and anion vacancies' 0.5 eV; any level at which the 4f shell of Sm gains or loses an electron is missing, and so is any charge that needs one; those tests had no larger supercell and no relaxation in the hybrid."}, "notes": ["Only the nearest neighbours are listed, so longer bonds may be left out. An element's sites are numbered in the order in which the structure lists them.", "A shallow level's depth isn't the hybrid's own, since the model takes its mass and permittivity from the study in r²SCAN.", "The remaining notes are on the crystal's structure and ground state.", "Without spin–orbit coupling, a narrow gap in r²SCAN+rVV10 of a compound of Sb, Te, Hg or Tl can be too wide as well as too narrow.", "With spin–orbit coupling a gap in r²SCAN+rVV10 is usually too narrow, so it needn't be nearer the real one than the gap without."], "caution": "Some of these results are doubtful; see the notes after them.", "structure": {"cell": {"a": 12.931}, "sites": [["Cd", "16e", 0.1254, 0.1254, 0.1254], ["Cd", "16e", 0.6201, 0.6201, 0.6201], ["Te", "4a", 0, 0, 0], ["Te", "24g", 0.5011, 0.25, 0.25], ["Se", "4b", 0.5, 0.5, 0.5]], "relaxed_in": "r²SCAN+rVV10", "starting_structure": "an ordered model of a disordered alloy, made by putting other elements into a structure from the Materials Project or the Crystallography Open Database and relaxing it with the learned potential PET-OMat"}, "values": {"host_band_gap_eV": 1.4, "stable_charges": [1, 0], "transition_levels": [{"charges": "+1/0", "above_valence_band_eV": 1.39, "below_conduction_band_eV": 0.01, "kind": "shallow donor"}]}, "ground_state": {"method": "r²SCAN+rVV10", "program": "our DFT code", "energy_above_hull_meV_per_atom": 7, "magnetic_order": "none"}, "notes_on_the_results": {"notes": ["Charges from +1 to −1 were calculated, in a supercell of 64 atoms whose images lie 12.9 Å apart. There, at one mean-value k-point, away from Γ, VASP relaxed 16 defect structures with PBEsol, and then, with r²SCAN+rVV10, the best at each charge that the defect held. A relaxation stops, often at its first step in the second functional, once it is predicted to gain under 4 meV more in the first or 8 meV in the second, and that gain is counted. One that runs out of steps may have up to 50 meV left. The size correction (after Kumagai and Oba) uses a static permittivity of 10.5. Each of two sites of Cd had its own search through the charges. The numbers here are for the site Cd2, on which the defect costs least in r²SCAN+rVV10, to within 0.05 eV, at a charge of +1.", "VASP then relaxed the perfect cell and two of the defect's structures in HSE06, on the same lattice but without dispersion forces. The perfect cell's atoms moved by up to 0.01 Å, which gained 0.00 eV, and the defect's structures were given the same moves beforehand. The valence-band top is the perfect cell's highest level, moved by r²SCAN's step from its k-point to the true top. The gap of 1.40 eV is HSE06's by our DFT code on r²SCAN's structure, plus the 0.01 eV by which relaxing widened it at the cell's k-point. These values leave out spin–orbit coupling, which narrows the ground state's gap by 0.25 eV.", "With r²SCAN+rVV10, VASP also relaxed the states that are stable or nearly so in a larger supercell, of 128 atoms whose images lie 18.3 Å apart, and corrected them likewise. That changed their energies by −0.01 eV at +1. HSE06 wasn't run in that cell, and its energies at those charges are given the same changes.", "As the Fermi level rises through the gap, the defect's charge goes from +1 to 0. (+1/0) is shallow: no deeper state of its electron was found, and a hydrogen-like model with a calculated band mass of 0.11 free-electron masses binds it by roughly 0.014 eV. No negative state was found to be stable in the gap.", "Counting from the valence-band top, the study from r²SCAN+rVV10's energies, in HSE06's gap of 1.39 eV on r²SCAN's structure, has (+1/0) shallow, about 0.014 eV from the conduction-band bottom by a hydrogen-like model.", "At a charge of +1, it has 1 Se at 2.77 Å and 3 Te at 2.96 Å, where Cd had 1 Se at 2.70 Å and 3 Te at 2.83 Å.", "In HSE06 some of the charge is in a band at a charge of 0, so that state is left out.", "The defect's own relaxation in HSE06 gained 0.00 eV at +1.", "The 4f electrons of Sm are held in the core, so any band edge, level or trapping that they would bring is left out. At a charge of −1 the extra electrons spread widely from each of the search's usual starting structures that settled in PBEsol, whose conduction band lies too low. So four distorted starting structures were relaxed again at a k-point where that band lies 0.66 eV higher. The lowest structure that kept those electrons localised gave no such state back at the usual k-point, with its atoms held. A DX centre isn't ruled out.", "The levels on the other site are only for information, and are from r²SCAN+rVV10's energies in the first supercell, counted from HSE06's valence-band top. On Cd1 it costs 0.28 eV more in mid-gap, and has (+1/0) shallow, about 0.014 eV from the conduction-band bottom by a hydrogen-like model.", "These further numbers aren't settled. A state at a charge of 0 isn't counted, since some of the charge is in a band. If it is counted, then by HSE06's own states, at +1 and 0, (+1/0) lies 0.58 eV inside the conduction band. The energy of so spread an electron depends on the cell. At its one k-point, the perfect crystal's lowest empty level lies 0.73 eV above the conduction-band bottom, and the electron gains up to 0.06 eV by exchange with itself.", "The remaining notes are on the crystal's structure and ground state.", "The ground state's band edges weren't searched for again with spin–orbit coupling, so its gap with that may be too wide."]}, "run_times": {"this_property": ["Our DFT code, r²SCAN single point, 2 runs (16 atoms): 13 s (16 k-points) and 24 s (4×4×4 k-mesh) on 4 vCPUs (AMD EPYC).", "Our DFT code, r²SCAN single point with band energies, 3 runs (16 atoms): from 15 s (16 k-points, bands at 2 k-points) to 37 s (16 k-points, bands at 22 k-points) on 4 vCPUs (AMD EPYC), summing to 67 s.", "Our DFT code, HSE06 single point with band energies (16 atoms, 3×3×3 k-mesh, bands at 1 k-point): 1.8 min on 16 vCPUs (AMD EPYC).", "Our DFT code, r²SCAN DFPT Γ-point phonons, permittivity and Born charges with their ground state (16 atoms, 4×4×4 k-mesh, 6×6×6 k-mesh for the density and further k-points of its own for the field's response): 3.1 min on 16 vCPUs (AMD EPYC).", "pydefect, finite-size charge corrections, 17 runs: 2 to 3 s each on 4 vCPUs, summing to 37 s.", "Its runs, timed or not, include those on the perfect crystal, and the semilocal search for the defect's structures."]}}